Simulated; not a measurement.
{"formula": "C18H15N3O", "space_group": "P-1", "property": "Bader charges", "method": {"name": "r²SCAN+rVV10, with Bader's analysis of the density", "program": "our DFT code", "known_error": "In our tests on over 100 crystals, our DFT code's and VASP's mean charges of an element differed by 0.01 e in the median, and by about 0.3 e at most, in perchlorates, where our DFT code's match a calculation with all the electrons."}, "notes": ["Sites are numbered by element in the order of the structure's list, and are given only where an element's atoms differ by 0.05 e or more.", "A Bader charge is not an oxidation state: in a salt it's usually smaller, and in an alloy it also counts how the atoms share the space.", "Our own script averages the atoms' charges, and gives any maximum of the density on a bond between two like atoms of a non-metal or metalloid to those atoms.", "The remaining notes are on the crystal's structure and ground state.", "In a crystal of molecules, the gap in r²SCAN+rVV10 was typically 35 to 45% narrower than by G₀W₀ in our tests."], "values": {"mean_charges_e": {"C": 0.24, "H": 0.07, "O": -1.25, "N": -1.35}, "charges_of_unlike_sites_e": {"C1": 0.36, "C2": -0.03, "C3": 0.36, "C4": 0.01, "C5": -0.03, "C6": -0.03, "C7": 0.33, "C8": 1.48, "C9": 0.41, "C10": 0.4, "C11": -0.04, "C12": 0.04, "C13": 0.32, "C14": 0.0, "C15": -0.05, "C16": 0.38, "C17": 0.01, "C18": 0.32, "H1": 0.03, "H2": 0.06, "H3": 0.05, "H4": 0.05, "H5": 0.07, "H6": 0.06, "H7": 0.03, "H8": 0.11, "H9": 0.07, "H10": 0.08, "H11": 0.09, "H12": 0.07, "H13": 0.1, "H14": 0.06, "H15": 0.12, "N1": -1.38, "N2": -1.3, "N3": -1.36}, "mean_basin_volumes_Å3": {"C": 9.8, "H": 6.2, "O": 17.5, "N": 11.0}}, "structure": {"cell": {"a": 7.869, "b": 9.086, "c": 10.497, "alpha": 78.52, "beta": 73.21, "gamma": 64.43}, "sites": [["C", "2i", 0.0105, 0.2419, 0.3327], ["C", "2i", 0.0419, 0.4857, 0.1595], ["C", "2i", 0.0252, 0.5866, 0.7205], ["C", "2i", 0.0555, 0.1258, 0.2289], ["C", "2i", 0.047, 0.9872, 0.6991], ["C", "2i", 0.0397, 0.3429, 0.8276], ["C", "2i", 0.1534, 0.3161, 0.7007], ["C", "2i", 0.1932, 0.9018, 0.5793], ["C", "2i", 0.2461, 0.4986, 0.5081], ["C", "2i", 0.2653, 0.6495, 0.4767], ["C", "2i", 0.319, 0.8292, 0.9903], ["C", "2i", 0.3344, 0.381, 0.4171], ["C", "2i", 0.3662, 0.6928, 0.9282], ["C", "2i", 0.3843, 0.6737, 0.3543], ["C", "2i", 0.394, 0.9346, 0.8961], ["C", "2i", 0.4483, 0.4086, 0.294], ["C", "2i", 0.4761, 0.5545, 0.2644], ["C", "2i", 0.4843, 0.8593, 0.7794], ["H", "2i", 0.0049, 0.804, 0.8564], ["H", "2i", 0.0188, 0.2489, 0.9034], ["H", "2i", 0.0501, 0.8927, 0.3363], ["H", "2i", 0.1255, 0.1931, 0.3879], ["H", "2i", 0.1225, 0.0089, 0.7609], ["H", "2i", 0.1387, 0.4222, 0.073], ["H", "2i", 0.2113, 0.0621, 0.1934], ["H", "2i", 0.2462, 0.2043, 0.6534], ["H", "2i", 0.2404, 0.8483, 0.0925], ["H", "2i", 0.3168, 0.2666, 0.445], ["H", "2i", 0.3384, 0.5845, 0.9667], ["H", "2i", 0.3812, 0.0535, 0.911], ["H", "2i", 0.4071, 0.7861, 0.3309], ["H", "2i", 0.4323, 0.4216, 0.829], ["H", "2i", 0.4498, 0.0963, 0.3164], ["O", "2i", 0.3143, 0.9477, 0.5017], ["N", "2i", 0.1426, 0.4662, 0.6353], ["N", "2i", 0.1654, 0.7653, 0.5715], ["N", "2i", 0.4672, 0.7108, 0.7988]], "relaxed_in": "r²SCAN+rVV10", "starting_structure": "a measured one from the Crystallography Open Database"}, "ground_state": {"method": "r²SCAN+rVV10", "program": "our DFT code", "energy_above_hull_meV_per_atom": 195, "magnetic_order": "none"}, "notes_on_the_results": {"notes": ["The remaining notes are on the crystal's structure and ground state.", "Its volume ends 7% smaller than in the measured structure from which it began. The calculation leaves out thermal and zero-point expansion."]}, "run_times": {"this_property": ["Our DFT code, r²SCAN+rVV10 single point with Bader charges (74 atoms, 60 k-points): 1.9 min on 16 vCPUs (Intel Xeon)."]}}